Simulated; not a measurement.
{"formula": "Sc5ZrAl4", "space_group": "P4/mmm", "property": "relaxed structure and formation energy", "method": {"name": "r²SCAN", "program": "dft", "known_error": "On alloys and other crystals with few anions or none in our tests, it missed measured formation enthalpies by 0.05 eV per atom and volumes by 1.5% on average. Its competing phases and elements may have used any of our builds. Put on one zero, their energies agreed within 0.13 meV per atom in nine of ten, but about one magnetic run in fifty ended in another state."}, "notes": ["The hull is built from a list of measured and predicted phases of these elements, in the same method. Most of those were relaxed by a learned potential and then loosely by DFT, which in a few left the potential's cell as it was.", "In our tests the cohesive energies of 22 transition metals missed by 0.4 eV per atom on average, and a compound carries its elements' errors in proportion.", "The states at the Fermi level are averaged over about 0.1 eV.", "A label such as Sc1 counts that element's sites, in the structure's order.", "The formation energy is relative to hcp Sc (ferromagnetic in r²SCAN, unlike the real metal; the moments lower that metal by about 40 meV per Sc atom), ω-Zr (lower in r²SCAN than its usual form) and fcc Al.", "Our list of phases has no other structure of this formula, so none was compared."], "caution": "Some of these results are doubtful; see the notes after them.", "values": {"formation_energy_eV_per_atom": -0.382, "energy_above_hull_meV_per_atom": 49, "cohesive_energy_eV_per_atom": 4.4, "band_gap_eV": 0.0, "states_at_fermi_level_per_eV_per_atom": 0.6, "unenhanced_sommerfeld_coefficient_mJ_per_K2_per_mol_of_atoms": 1.42, "density_g_per_cm3": 3.49, "volume_Å3_per_atom": 20.15, "magnetic_order": "antiferromagnetic", "kind_of_order_is_decided_in_this_method": false, "net_moment_μB_per_formula_unit": 0.0, "dimensions_of_bonding": 3, "is_polar": false, "nearest_neighbours_Å": {"Sc–Al": 2.92, "Sc–Zr": 3.17}, "neighbours": {"Sc1": "8 Al at 2.92 Å and 6 Sc (4 at 3.36 and 2 at 3.40 Å)", "Sc2": "8 Al (4 at 2.92 and 4 at 2.93 Å) and 6 Sc (4 at 3.36, 1 at 3.40 and 1 at 3.45 Å)", "Sc3": "4 Al at 2.93 Å, 4 Zr at 3.17 Å and 5 Sc (4 at 3.36 and 1 at 3.45 Å)", "Zr": "8 Sc at 3.17 Å and 4 Zr at 3.36 Å", "Al1": "8 Sc at 2.92 Å", "Al2": "8 Sc at 2.93 Å"}, "shortest_distances_of_other_pairs_Å": {"Al–Al": 3.36, "Zr–Al": 3.83}, "lowest_mixture_of_other_formulas": [{"formula": "Sc2Al", "space_group": "P6_3/mmc", "share_of_atoms": 0.525, "formation_energy_eV_per_atom": -0.376, "structure_is_from": "the Materials Project"}, {"formula": "ScAl", "space_group": "Pbam", "share_of_atoms": 0.3, "formation_energy_eV_per_atom": -0.479, "structure_is_from": "OQMD"}, {"formula": "Zr4Al3", "space_group": "P6/mmm", "share_of_atoms": 0.175, "formation_energy_eV_per_atom": -0.512, "structure_is_from": "the Materials Project"}], "energy_above_that_mixture_meV_per_atom": 49}, "structure": {"cell": {"a": 3.356, "c": 17.892}, "sites": [["Sc", "1a", 0, 0, 0], ["Sc", "2g", 0, 0, 0.1898], ["Sc", "2g", 0, 0, 0.3825], ["Zr", "1d", 0.5, 0.5, 0.5], ["Al", "2h", 0.5, 0.5, 0.0947], ["Al", "2h", 0.5, 0.5, 0.286]], "relaxed_in": "r²SCAN", "before_relaxation": {"source": "a calculated one from the Alexandria database", "space_group": "P4/mmm", "cell": {"a": 3.242, "c": 19.236}, "sites": [["Sc", "1a", 0, 0, 0], ["Sc", "2g", 0, 0, 0.1935], ["Sc", "2g", 0, 0, 0.3862], ["Zr", "1d", 0.5, 0.5, 0.5], ["Al", "2h", 0.5, 0.5, 0.0968], ["Al", "2h", 0.5, 0.5, 0.2896]]}}, "notes_on_the_results": {"notes": ["DFT reaches this structure both by itself and after a learned potential has taken the relaxation's first steps. No distortion of lower symmetry was looked for, except any that an order of spins or orbitals brings, so the crystal may be unstable against one.", "The relaxed crystal is itself among the listed phases, one from Alexandria.", "The magnetic order is undecided, since the lowest states are too close to rank with confidence. Only some starts reach its moments, and DFT often gives such a metal moments that the real one lacks, so this one's may not be real."]}, "run_times": {"relaxation_and_ground_state": ["The learned potential PET-MAD, first guess at the structure, which DFT may not use (10 atoms): 14 s on 4 vCPUs (Intel Xeon).", "r²SCAN single point, 15 runs: from 8 s (10 atoms, 256 k-points, light settings) to 28 s (20 atoms, 81 k-points, spin-polarised, light settings) on 4 vCPUs (AMD EPYC), summing to 4.0 min.", "r²SCAN single point, 9 runs (20 atoms, spin-polarised): from 12 s (98 k-points, light settings) to 36 s (256 k-points) on 16 vCPUs (AMD EPYC), summing to 2.7 min.", "r²SCAN relaxation (10 atoms, 256 k-points, 6 steps): 11 s on 16 vCPUs (AMD EPYC).", "r²SCAN relaxation, 2 runs (10 atoms): 12 s (64 k-points, 3 steps) and 17 s (72 k-points, 5 steps) on 4 vCPUs (AMD EPYC).", "r²SCAN single point with band energies (20 atoms, 256 k-points, bands at 70 k-points, spin-polarised): 45 s on 16 vCPUs (AMD EPYC).", "Together these used 78 vCPU-minutes."]}}